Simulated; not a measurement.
{"formula": "ScMg2Cu3", "space_group": "P4/mmm", "property": "relaxed structure and formation energy", "method": {"name": "r²SCAN", "program": "dft", "known_error": "On alloys and other crystals with few anions or none in our tests, it missed measured formation enthalpies by 0.05 eV per atom and volumes by 1.5% on average. Its competing phases and elements may have used any of our builds. Put on one zero, their energies agreed within 0.13 meV per atom in nine of ten, but about one magnetic run in fifty ended in another state."}, "notes": ["A learned potential took the relaxation's first steps, and DFT finished it. No distortion of lower symmetry was looked for, except any that an order of spins or orbitals brings, so the crystal may be unstable against one.", "The hull is built from a list of measured and predicted phases of these elements, in the same method. Most of those were relaxed by a learned potential and then loosely by DFT, which in a few left the potential's cell as it was.", "In our tests the cohesive energies of 22 transition metals missed by 0.4 eV per atom on average, and a compound carries its elements' errors in proportion.", "The states at the Fermi level are averaged over about 0.1 eV.", "A label such as Cu1 counts that element's sites, in the structure's order.", "The formation energy is relative to hcp Sc (ferromagnetic in r²SCAN, unlike the real metal; the moments lower that metal by about 40 meV per Sc atom), hcp Mg and fcc Cu.", "Our list of phases has no other structure of this formula, so none was compared."], "structure": {"cell": {"a": 3.165, "c": 9.505}, "sites": [["Sc", "1a", 0, 0, 0], ["Mg", "2g", 0, 0, 0.3363], ["Cu", "1d", 0.5, 0.5, 0.5], ["Cu", "2h", 0.5, 0.5, 0.1717]], "relaxed_in": "r²SCAN", "before_relaxation": {"source": "a calculated one from the Alexandria database", "space_group": "P4/mmm", "cell": {"a": 3.186, "c": 9.639}, "sites": [["Sc", "1a", 0, 0, 0], ["Mg", "2g", 0, 0, 0.3355], ["Cu", "1d", 0.5, 0.5, 0.5], ["Cu", "2h", 0.5, 0.5, 0.1709]]}}, "values": {"formation_energy_eV_per_atom": -0.126, "energy_above_hull_meV_per_atom": 59, "cohesive_energy_eV_per_atom": 3.31, "band_gap_eV": 0.0, "states_at_fermi_level_per_eV_per_atom": 0.43, "unenhanced_sommerfeld_coefficient_mJ_per_K2_per_mol_of_atoms": 1.02, "density_g_per_cm3": 4.96, "volume_Å3_per_atom": 15.87, "magnetic_order": "none", "dimensions_of_bonding": 3, "is_polar": false, "nearest_neighbours_Å": {"Mg–Cu": 2.73, "Sc–Cu": 2.77}, "neighbours": {"Sc": "8 Cu at 2.77 Å, 4 Sc at 3.17 Å and 2 Mg at 3.20 Å", "Mg": "8 Cu at 2.73 Å, 5 Mg (1 at 3.11 and 4 at 3.17 Å) and 1 Sc at 3.20 Å", "Cu1": "8 Mg at 2.73 Å and 6 Cu (2 at 3.12 and 4 at 3.17 Å)", "Cu2": "4 Mg at 2.73 Å, 4 Sc at 2.77 Å and 5 Cu (1 at 3.12 and 4 at 3.17 Å)"}, "lowest_mixture_of_other_formulas": [{"formula": "ScMgCu4", "space_group": "F-43m", "share_of_atoms": 0.667, "formation_energy_eV_per_atom": -0.226, "structure_is_by_analogy": true}, {"formula": "ScMg4Cu", "space_group": "Cmmm", "share_of_atoms": 0.333, "formation_energy_eV_per_atom": -0.1, "structure_is_by_analogy": true}], "energy_above_that_mixture_meV_per_atom": 59}, "notes_on_the_results": {"notes": ["No lower state came from starting with parallel or opposed spins."]}, "run_times": {"relaxation_and_ground_state": ["The learned potential PET-MAD, first guess at the structure, which DFT may not use (6 atoms): 14 s on 4 vCPUs (AMD EPYC).", "r²SCAN single point, 12 runs: from 6 s (6 atoms, 324 k-points, light settings) to 22 s (12 atoms, 200 k-points, spin-polarised, light settings) on 4 vCPUs (AMD EPYC), summing to 2.3 min.", "r²SCAN relaxation (6 atoms, 392 k-points, 6 steps): 22 s on 4 vCPUs (AMD EPYC).", "r²SCAN relaxation (6 atoms, 968 k-points, 5 steps): 8 s on 16 vCPUs (AMD EPYC).", "r²SCAN single point with band energies (6 atoms, 486 k-points, bands at 234 k-points): 18 s on 4 vCPUs (AMD EPYC).", "Together these used 15 vCPU-minutes."]}}